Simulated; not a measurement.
{"formula": "RbCaF3", "space_group": "Pm-3m", "property": "the elastic constants, and the bulk, shear and Young's moduli", "method": {"name": "small strains, starting from the crystal as relaxed in vdW-DF2", "program": "VASP 6.6.1", "run_in": "vdW-DF2", "as_run": ["VASP strained the relaxed crystal, in vdW-DF2."], "in_general": "The cell is strained slightly along each independent direction, its atoms are relaxed, and the elastic constants are read from the stresses, in the ground state's own method and magnetic order. The moduli are Hill's means for a dense polycrystal at 0 K. They say how a perfect crystal gives at first, and nothing of when it yields or breaks. Our DFT code, VASP or ABINIT gives the forces and stresses, and our own scripts fit the constants to them. Outside our DFT code they also relax the atoms, and they correct VASP's stress for its cutoff."}, "notes": ["VASP strained the relaxed crystal, in vdW-DF2."], "values": {"bulk_modulus_in_GPa": 51, "shear_modulus_in_GPa": 28, "Young's_modulus_in_GPa": 71}, "structure": {"cell": {"a": 4.525}, "sites": [["Rb", "1a", 0, 0, 0], ["Ca", "1b", 0.5, 0.5, 0.5], ["F", "3c", 0, 0.5, 0.5]], "relaxed_in": "vdW-DF2", "starting_structure": "a measured one from the Crystallography Open Database"}, "notes_on_the_results": {"notes": ["Elastic constants in GPa (atoms relaxed under strains of about 1%): C₁₁ = 109, C₁₂ = 21.8, C₄₄ = 20.5.", "A polycrystal, by Hill's mean: bulk modulus 50.8 GPa, shear modulus 27.9 GPa, Young's modulus 70.7 GPa, Poisson's ratio 0.27."]}, "run_times": {"this_calculation": ["The learned potential PET-OMat, finite-difference Hessian to precondition DFT's relaxation, 2 runs (5 atoms): 1 s each on 4 vCPUs (AMD EPYC).", "VASP, vdW-DF2 relaxation in a fixed cell for the elastic constants, 2 runs (5 atoms, 256 k-points, 1 step): 37 to 42 s each on 16 vCPUs.", "Together these used 21 vCPU-minutes."]}}